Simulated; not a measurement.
{"formula": "NiPt2Zn4", "space_group": "R-3m", "property": "orbital make-up of the electronic states", "method": {"name": "r²SCAN, with Löwdin's projections of the states", "program": "our DFT code", "known_error": "In our tests on 61 crystals, our DFT code and VASP agreed within 0.05 eV on a centre and 1 point on a share nine times in ten, but another choice of orbitals often changes a share by 10 to 60% of itself, and typically moves a centre by 0.1 eV, or by 0.3 for an early metal's d and 0.7 for a metal's p."}, "notes": ["Our DFT code projects the states on free atoms' orbitals, made orthogonal by Löwdin's method, and our own script averages over energy, so counts and shares are approximate.", "A shell's centre is the mean energy of the middle 80% of its filled states, over all its element's atoms, and its marks are the means around their 10% and 90% points. Its count includes its share of the bonds, so a formally empty shell has one too.", "In our tests against measurement (in arXiv:1505.05245 and arXiv:2007.11150), r²SCAN put the d states of Zn and Cd 1.6 to 3.2 eV too high.", "Energies are from the Fermi level, and states are counted down to −12 eV, or −17 for Zn 3d. A shell may have gaps between its marks, so its centre is a mean and needn't be a level. Weight in a distant band can pull a mark far out, and the centre too.", "Densities of states are of both spins, and are converged to about 5%, except beside narrow peaks and in dips. Those at the Fermi level are averaged over about 0.1 eV, so beside a steep edge they take in its tail.", "These states are calculated without spin–orbit coupling, which would split Pt 5d."], "caution": "Some of these results are doubtful; see the notes after them.", "values": {"filled_shells": {"Ni 3d": {"electrons_per_atom": 9.1, "centre_eV": -1.37, "lower_mark_eV": -3.2, "upper_mark_eV": -0.7}, "Pt 5d": {"electrons_per_atom": 9.4, "centre_eV": -3.53, "lower_mark_eV": -6.2, "upper_mark_eV": -1.9}, "Zn 3d": {"electrons_per_atom": 10.0, "centre_eV": -7.25, "lower_mark_eV": -7.7, "upper_mark_eV": -6.3}}, "states_at_the_fermi_level_per_eV_per_atom": 0.36, "mean_states_per_eV_per_atom_in_ranges_from_the_fermi_level": {"−1.5 to 0 eV": 0.93, "−0.3 to 0 eV": 0.4, "0 to 0.3 eV": 0.38, "0 to 1.5 eV": 0.28}, "shares_at_the_fermi_level_percent": {"Ni 3d": 26, "Pt 5d": 14, "Zn 3d": 2, "the rest": 58}, "states_at_the_fermi_level_per_eV_per_atom_of_its_element": {"Ni 3d": 0.66, "Pt 5d": 0.18, "Zn 3d": 0.011}}, "structure": {"cell": {"a": 4.224, "c": 19.918}, "sites": [["Ni", "3a", 0, 0, 0], ["Pt", "6c", 0, 0, 0.2555], ["Zn", "6c", 0, 0, 0.128], ["Zn", "6c", 0, 0, 0.3843]], "relaxed_in": "r²SCAN", "starting_structure": "a calculated one from the Alexandria database"}, "ground_state": {"method": "r²SCAN", "program": "our DFT code", "energy_above_hull_meV_per_atom": 55, "magnetic_order": "none"}, "notes_on_the_results": {"notes": ["Within 1.5 eV of the Fermi level the density of states, per eV and atom and averaged over about 0.1 eV, is highest (1.79) at −1.25 eV. It stays above half of that from −1.58 to −0.83 eV, which reaches beyond those 1.5 eV. Within 1.5 eV of the Fermi level it is lowest (0.22) at +0.90 eV.", "The rest of the states lies in shells that aren't named, such as most elements' outer s, or in no orbital, as between the atoms. At the Fermi level it is so large that the named shells are a poor description. Most metals' empty p shells aren't projected on, so their neighbours' counts and shares take in part of that weight."]}, "run_times": {"this_property": ["Our DFT code, r²SCAN single point with density of states (7 atoms, 10×10×10 k-mesh, 18×18×18 k-mesh for the density of states): 24 s on 16 vCPUs (AMD EPYC)."]}}